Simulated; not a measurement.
{"formula": "UNpBr6", "space_group": "C2/m", "property": "refractive index and optical absorption", "method": {"name": "r²SCAN+rVV10 by independent particles, moved to HSE06's gap, without excitons, local fields, phonons or spin–orbit coupling", "program": "dft", "known_error": "We have no test on magnets, and in our tests on 54 other crystals with direct gaps over 1.2 eV, it missed the refractive index measured below the gap by 3% on average."}, "notes": ["Spin–orbit coupling, which is left out, splits a partly filled f shell, and may change the gap and this spectrum markedly.", "The onsets share the error of HSE06's gap. We have no test on such magnets, and in our tests on four magnetic dioxides of actinides HSE06 missed the measured gap by 0.3 eV on average.", "The remaining notes are on the crystal's structure and ground state.", "A partly filled 5f shell has several states in r²SCAN, and a calculation can end in one that is up to 0.1 eV per atom above the lowest, with another gap and another ranking of the magnetic orders.", "The ground state's moments on uranium and neptunium are the spins alone, without the orbital moments that spin–orbit coupling brings. The real moments on uranium and neptunium, and their order, may be quite different, or they may vanish.", "r²SCAN puts the filled 5f levels of uranium and neptunium too high and the empty ones too low, so the real gap may be much wider than r²SCAN's, as it was by 1.5 to 2 eV in our tests of three dioxides.", "r²SCAN+rVV10 can choose the wrong magnetic order, or give one to a crystal that really has none."], "caution": "The crystal's structure or ground state is in some doubt; see the notes after the results.", "values": {"refractive_index_at_long_wavelengths": 1.9, "electronic_permittivity": 3.61, "refractive_index_at_589_nm": 1.98, "refractive_index_at_589_nm_by_polarisation": {"along b": 1.89, "at 23° from a": 2.01, "at 40° from c": 2.03}, "birefringence_at_long_wavelengths": 0.105, "birefringence_at_589_nm": 0.142, "abbe_number": null, "onset_of_direct_absorption_at_1_per_μm_eV": 2.51, "onset_above_band_gap_eV": 0.03, "onset_of_direct_absorption_at_10_per_μm_eV": 3.22, "direct_absorption_at_589_nm_per_μm": 0, "efficiency_of_an_ideal_solar_cell_0.5_μm_thick_by_direct_absorption_percent": 9.1}, "structure": {"cell": {"a": 7.193, "b": 11.673, "c": 7.201, "beta": 106.57}, "sites": [["U", "2a", 0, 0, 0], ["Np", "2d", 0, 0.5, 0.5], ["Br", "4i", 0.25, 0, 0.7488], ["Br", "8j", 0.2516, 0.1675, 0.2505]], "relaxed_in": "r²SCAN+rVV10", "starting_structure": "a calculated one from the Alexandria database"}, "ground_state": {"method": "r²SCAN+rVV10", "program": "dft", "energy_above_hull_meV_per_atom": 106, "magnetic_order": "antiferromagnetic", "kind_of_order_is_decided_in_this_method": false}, "notes_on_the_results": {"notes": ["Every transition is moved up by 1.54 eV, which makes the least direct gap 2.49 eV, as in HSE06. That is also its band gap.", "The transition across r²SCAN+rVV10's least direct gap is forbidden or nearly so: its Kane energy 2|p|²/m is under 0.01 eV. No transition at that point up to 3.0 eV higher has a mean Kane energy of 1 eV.", "The polarisations' onsets lie close together: their spread, from where one reaches 1 per μm to where all do, is 0.07 eV.", "Up to 9 eV, the mean ε₂, smoothed by 0.1 eV, has peaks of 0.43 at 2.6 eV, 1.0 at 3.3 eV, 1.2 at 4.2 eV and 3.9 at 7.0 eV.", "The mean index rises by 0.1997 from 656 to 486 nm, for an Abbe number of 4.9, which doesn't count, since the crystal absorbs at or near those wavelengths.", "Sunlight (AM1.5G) offers 6.4 mA/cm² above the band gap of 2.49 eV, of which a film 500 nm thick on a mirror, with no reflection at its front, absorbs 4.6. With only the radiative loss of a perfect absorber with that gap, a film's efficiency would be 9.1%. That is as uncertain as the absorption near the edge.", "The shift exceeds the gap that it corrects, so the strength of the absorption near the edge is uncertain. Where that absorption is strong, the index is uncertain too, even at long wavelengths. In a magnet one shift for all transitions is crude, and those within an ion's own shell, which colour many such crystals, are missing. Local fields would lower the index and the absorption most for light polarised perpendicular to its layers. In our tests on four layered semiconductors, that index less the one within the layers was 0.2 to 0.6 too high, so a large birefringence may be half the real one, and a small one many times too small or of the wrong sign. With uranium and Np, spin–orbit coupling could lower the edge by anything from almost nothing to about 1.2 eV, and no value from this spectrum is corrected for that. If p, d or f levels of uranium and Np form a band edge, spin–orbit coupling mixes them, which can brighten a weak or forbidden transition, though not one that parity forbids. r²SCAN+rVV10 misplaces the f levels of uranium and Np, so the transitions from or to them are unreliable.", "The remaining notes are on the crystal's structure and ground state.", "The magnetic order is undecided, since the lowest states are too close to rank with confidence.", "An earlier run with moments ended about 31 meV per atom below the ground state that is given, in a state of the electrons that the final runs didn't find again. So the crystal's energy is probably too high by about that, and the differences between its magnetic orders are in doubt."]}, "run_times": {"this_property": ["HSE06 single point with band energies, with its SCF unconverged, 2 runs (16 atoms, 18 k-points, bands at 8 k-points, spin-polarised): 66 s to 2.2 min each on 32 vCPUs (Intel Xeon).", "PBEsol+U single point, with its SCF unconverged (16 atoms, 4 k-points, spin-polarised): 3.8 min on 4 vCPUs (Intel Xeon).", "PBEsol+U single point, 2 runs (16 atoms, 4 k-points, spin-polarised): 23 s to 6.7 min each on 4 vCPUs (Intel Xeon).", "PBEsol+U search for the lowest filling of the orbitals (16 atoms, 4 k-points, spin-polarised, light settings): 78 s on 4 vCPUs (Intel Xeon).", "HSE06 single point with band energies (16 atoms, 18 k-points, bands at 8 k-points, spin-polarised): 14 min on 32 vCPUs (Intel Xeon).", "r²SCAN+rVV10 single point with independent-particle optics, 2 runs (16 atoms, 80 k-points, spin-polarised): 20 min (1 k-point for the optics, 76 empty bands) and 95 min (146 empty bands, k·p interpolation between the k-points) on 16 vCPUs (Intel Xeon).", "Together these used 41 vCPU-hours."]}}